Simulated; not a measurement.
{"formula": "TiMnRuGa", "space_group": "F-43m", "property": "altermagnetism and spin splitting", "method": {"name": "r²SCAN", "program": "dft", "known_error": "Its classing of a given order agreed with a second analysis for all 137 antiferromagnets in our tests, so it is as sure as the calculated order and structure."}, "notes": ["The remaining notes are on the crystal's structure and ground state.", "r²SCAN can give a metal moments that are too large, or that the real one lacks, and can choose the wrong order."], "caution": "The crystal's structure or ground state is in some doubt; see the notes after the results.", "structure": {"cell": {"a": 6.074}, "sites": [["Ti", "4a", 0, 0, 0], ["Mn", "4c", 0.25, 0.25, 0.25], ["Ru", "4d", 0.75, 0.75, 0.75], ["Ga", "4b", 0.5, 0.5, 0.5]], "relaxed_in": "r²SCAN", "starting_structure": "a calculated one from the Open Quantum Materials Database"}, "values": {"is_altermagnet": false, "largest_spin_moment_within_a_sphere_μB": 3.35}, "ground_state": {"method": "r²SCAN", "program": "dft", "energy_above_hull_meV_per_atom": 49, "magnetic_order": "antiferromagnetic"}, "notes_on_the_results": {"notes": ["In the calculated order, spins are opposed in 1/4 of the Mn–Mn pairs at 4.30 Å and in half at 6.07 Å. The real crystal's pattern can be another.", "It isn't an altermagnet, since a translation takes one spin's atoms to the other's, which makes the two spins' bands the same at every k-point. None of the orders that were searched is one.", "The remaining notes are on the crystal's structure and ground state.", "In its magnetic order, a distortion shifts atoms by up to 0.02 Å, which is averaged out in the structure that is given."]}}